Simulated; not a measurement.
{"step": "SiH3F* → SiH2F* + H*", "face": "PtSi(011)", "about": "Part of a network of reactions for the thermal atomic layer deposition of PtSi on itself. The slab was cut from the crystal at rev-vdW-DF2's lattice (a = 5.657, b = 3.626, c = 5.967 Å), and is 8.2 Å thick, with its lowest 50% of atoms held and Si outermost. In rev-vdW-DF2 it had the lowest surface energy of 37 endings of 9 low-index faces that aren't polar, each in its smallest cell, at chemical potentials midway between those of the film's equilibria with its two neighbouring solids. In rev-vdW-DF2's tests of this slab with Cl, CO and an adatom, a finer k-mesh than the energies' moved an energy of adsorption by up to 0.02 eV (1.4%), and more held layers by 0.11 eV (9.7%), where the percentages are of those energies' mean size.", "method": "Plane-wave PAW DFT in our DFT code. rev-vdW-DF2 made the structures and vibrations, from starts that learned potentials proposed, and r²SCAN+rVV10, optB88-vdW and RPBE are single points on those structures. optB88-vdW is close kin to rev-vdW-DF2, so their agreement shows little, and RPBE has no dispersion, so it binds large fragments too weakly. A star marks what is adsorbed. Each fragment is alone in its cell on a clean face, where a film that grows is crowded and rough. Energies are electronic, with no zero-point energy unless they say so. The slab is Pt48Si48, with its lowest 48 atoms held, in a cell of 1.58 nm² by 25 Å, with a dipole correction. Its k-mesh is 2×2 shifted for structures and 2×2 shifted for energies, which are extrapolated from a Gaussian smearing of 0.2 eV. Each energy had a search for lower electronic states. rev-vdW-DF2's also tested for a magnet, and the other methods have spin only where it found one. Wavenumbers are with the slab held still, so by the reduced mass the stretch of a bond to one of its atoms is too low, by up to about half where that atom is much the lighter. Reactants and products are each at their lowest found, and apart, from runs that aren't among those timed here. For a metal complex that any cycle doses, a whole silane, H2, O2, O3 and N2O, that is only among the forms in which it lands from the gas. Free molecules and solids were relaxed in rev-vdW-DF2 too, in cells and meshes of their own, and each method has one cutoff for them and the slab. Atoms count as bonded within 1.22 times the sum of their covalent radii plus 0.1 Å, and hollows of different stacking aren't told apart.", "search": "The learned potential PET-MAD began 18 scans and 40 guesses with the bonds half made, and refined the lowest, which it also tried at 24 other places. Another learned potential climbed from 32 copies of the lowest tops. DFT tried 4 of the lowest paths, and a lower one may exist. Moves between sites and conformers are taken to be faster than the step. One calculator jumped between all these structures, which is the likely cause of any warning on its trajectory's energy.", "known_errors": ["Against 15 barriers of small molecules on Ru, Rh, Ir and NiAl, derived from measurements (three are those of functionals that match molecular beams, one of them RPBE), the mean absolute error was 0.41 eV (46% of the mean size) in rev-vdW-DF2, 0.50 (55%) in r²SCAN+rVV10, 0.35 (39%) in optB88-vdW and 0.16 (18%) in RPBE. On average rev-vdW-DF2 put the 7 from the gas 0.56 eV (77%) too low, the 5 splittings on the surface 0.29 eV (31%) too low and the 3 recombinations 0.28 eV (22%) too high. In rev-vdW-DF2, 29 differences between them of over 0.2 eV (0.87 on average) were 58% off, and 86% had the right sign. So rev-vdW-DF2 missed our pass mark (0.2 eV and 25%, with differences under 50% off and 85% right in sign). RPBE met it. Trends between faces are barely tested. No measured case had a halogen, a precursor or a large ligand, or was on Mo or a silicide.", "A random 162 steps were searched again on PET-MAD alone, about three times as hard and from another seed. In rev-vdW-DF2 its top was over 0.1 eV lower (about 14% of a typical barrier) in 24, and that much higher in 11. Only 10 of the lower ones were converged saddles that lead to the products, and those were at most 0.5 eV lower.", "As a test of the program alone, VASP made r²SCAN+rVV10 single points on the same structures for 1099 steps of smaller fragments without spin. Its barriers differed from our DFT code's by a mean 0.004 eV (0.6% of their mean size), and by at most 0.03."], "outcome": "The top is a saddle that was converged on DFT's forces, with a negative curvature along its mode. DFT relaxations from its two sides gave the structures before and after it. Those could stop at 0.05 eV/Å, so either may be a shelf and no true minimum.", "top_above_the_reactants_eV": {"rev-vdW-DF2": 0.37, "r²SCAN+rVV10": 0.27, "optB88-vdW": 0.47, "RPBE": 0.45, "range": "0.20 eV, 51% of their mean size (0.20 eV without RPBE)"}, "top_above_the_free_molecule_eV": {"rev-vdW-DF2": 0.12, "r²SCAN+rVV10": -0.01, "optB88-vdW": 0.16, "RPBE": 0.58, "range": "0.59 eV, 271% of their mean size (0.17 eV without RPBE)", "signs": "too near zero to tell"}, "reaction_energy_eV": {"rev-vdW-DF2": -1.27, "r²SCAN+rVV10": -1.56, "optB88-vdW": -1.21, "RPBE": -1.29, "range": "0.35 eV, 26% of their mean size (0.35 eV without RPBE)", "signs": "agree"}, "rates": {"about": "By transition-state theory, at kT/h over the highest in free energy of the top and the two sides, with no tunnelling, diffusion or count of equivalent paths. Where two fragments meet, a constant is per site, and is to be multiplied by both coverages. The adsorbate's atoms vibrate harmonically on a rigid slab, with imaginary modes and those under 50 cm⁻¹ raised to that, which understates the entropy of what is loosely bound.", "°C": [200, 300, 400], "forward": {"rev-vdW-DF2_zero_point_change_to_the_top_eV": -0.03, "rev-vdW-DF2_prefactor_over_the_top_at_300_°C_per_s": "3.5e+11", "log10_rate_constant_per_s": {"rev-vdW-DF2": [7.9, 8.6, 9.0], "r²SCAN+rVV10": [9.0, 9.5, 9.8], "optB88-vdW": [6.9, 7.7, 8.3], "RPBE": [7.1, 7.9, 8.4], "range": [2.1, 1.8, 1.5], "range_without_RPBE": [2.1, 1.8, 1.5]}}, "backward": {"rev-vdW-DF2_zero_point_change_to_the_top_eV": -0.03, "rev-vdW-DF2_prefactor_over_the_top_at_300_°C_per_s": "5.2e+12", "log10_rate_constant_per_s": {"rev-vdW-DF2": [-4.4, -1.4, 0.7], "r²SCAN+rVV10": [-6.5, -3.1, -0.8], "optB88-vdW": [-4.9, -1.8, 0.4], "RPBE": [-5.5, -2.3, -0.1], "range": [2.1, 1.7, 1.5], "range_without_RPBE": [2.1, 1.7, 1.5]}}, "from_the_gas": {"about": "Of an ideal gas that is trapped at every collision, and then either leaves or takes this step, on 15 sites a nm².", "collisions_per_site_and_s_at_10_Pa": [11000.0, 10000.0, 9600.0], "log10_chance_per_collision": {"rev-vdW-DF2": [-4.5, -4.2, -3.9], "r²SCAN+rVV10": [-3.1, -3.0, -2.9], "optB88-vdW": [-4.9, -4.5, -4.2], "RPBE": [-9.4, -8.2, -7.3], "range": [6.3, 5.2, 4.4], "range_without_RPBE": [1.8, 1.5, 1.3]}}}, "in_rev-vdW-DF2": {"apart": {"SiH3F*": "no bond to the slab", "SiH2F*": "Si to 1 Si", "H*": "H to 1 Si"}, "along_the_path": {"before": {"eV_against_the_top_on_the_structures_mesh": -0.35, "parting_Si2–H5_Å": 1.49, "bonded": "no bond to the slab"}, "top": {"eV_against_the_top_on_the_structures_mesh": 0.0, "parting_Si2–H5_Å": 1.69, "bonded": "Si to 1 Si; H to 1 Si"}, "after": {"eV_against_the_top_on_the_structures_mesh": -1.26, "parting_Si2–H5_Å": 3.29, "bonded": "Si to 1 Pt; H to 1 Si"}}, "at_the_top": {"bonds_to_the_slab_Å": {"Si2–Si(s)": [2.79], "H5–Si(s)": [1.63]}, "own_bonds_Å": {"F1–Si2": 1.61, "Si2–H3": 1.48, "Si2–H4": 1.48, "Si2–H5": 1.69}, "bader_charge_e": -0.2, "bader_charges_e": {"F1": -0.85, "Si2": 2.64, "H3": -0.63, "H4": -0.63, "H5": -0.73}, "work_function_eV": {"clean": 5.07, "with_it": 4.99}, "largest_move_of_a_slab_atom_Å": 0.17, "wavenumbers_cm-1": "156i 44 45 75 188 344 611 699 745 815 850 998 1554 2172 2220", "structure_Å": "F1 0.00 0.00 3.41; Si2 0.88 0.51 2.16; H3 1.53 1.80 2.52; H4 1.74 -0.64 1.80; H5 -0.55 1.06 1.47; Si(s) -0.55 1.07 -0.17"}}, "notes": ["SiH3F* is taken as it lands from the gas, with no full bond from its Si to the slab. A form with one may be much lower, and may be the one in which it lands on another face.", "In RPBE the reactant lies above the free molecule at this structure, so that method's rates here mean little."], "run_times": ["a search for a fragment's poses with the learned potential PET-MAD (101 atoms): 190 s on 16 vCPUs (AMD EPYC).", "a search for a step's saddles with the learned potential PET-MAD (101 atoms): 1,046 s on 16 vCPUs (Intel Xeon).", "rev-vdW-DF2 search for a saddle and its ends in our DFT code, with the learned potential PET-MAD choosing the steps, 2 runs (101 atoms): 1,331 to 3,575 s each on 16 vCPUs (Intel Xeon).", "rev-vdW-DF2 relaxation of a slab in our DFT code (96 atoms): 43 s on 16 vCPUs (AMD EPYC).", "rev-vdW-DF2 single point on a slab in our DFT code, with a search for lower electronic states, 3 runs (96 to 101 atoms): 25 to 295 s each on 16 vCPUs (AMD EPYC).", "r²SCAN+rVV10 single point on a slab in our DFT code, with a search for lower electronic states, 2 runs (96 to 101 atoms): 137 to 143 s each on 16 vCPUs (AMD EPYC).", "optB88-vdW single point on a slab in our DFT code, with a search for lower electronic states, 2 runs (96 to 101 atoms): 42 to 126 s each on 16 vCPUs (AMD EPYC, Intel Xeon).", "RPBE single point on a slab in our DFT code, with a search for lower electronic states, 2 runs (96 to 101 atoms): 25 to 30 s each on 16 vCPUs (AMD EPYC).", "searches for saddles and their ends with a learned potential, and not DFT (101 atoms): 18 s on one shared H100.", "rev-vdW-DF2 force constants of an adsorbate by finite differences in our DFT code (101 atoms): 2,246 s on 16 vCPUs (Intel Xeon)."]}